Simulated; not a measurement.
{"formula": "AcMg2VN4", "space_group": "Pmn2_1", "property": "electric field gradients and quadrupole couplings", "method": {"name": "r²SCAN", "program": "dft", "known_error": "In our tests on 74 crystals, 83 quadrupole couplings of various elements lay typically 10% from the measured ones, and within 25% four times in five, though small ones can be far off."}, "notes": ["The gradients are for atoms at rest. Vzz is the tensor's principal value of largest size. A coupling is the size of eQVzz/h, for the isotope's tabulated quadrupole moment Q (Stone, IAEA, INDC(NDS)-0833, 2021). A site's number counts its element's sites in the structure's order.", "We haven't compared a gradient at Ac with measurement, so the known error doesn't cover it.", "The values leave out spin–orbit coupling.", "The remaining notes are on the crystal's structure and ground state.", "The gap in r²SCAN is typically 20 to 30% too narrow, by our tests."], "caution": "Some of these results are doubtful; see the notes after them.", "values": {"sites": {"Mg": {"Vzz_1e21_V_per_m2": -1.05, "asymmetry": 0.9, "isotope": "25Mg", "quadrupole_coupling_size_MHz": 5.06, "highest_NQR_line_MHz": 1.36}, "Ac": {"Vzz_1e21_V_per_m2": 23.4, "asymmetry": 0.4}, "V": {"Vzz_1e21_V_per_m2": -2.75, "asymmetry": 0.52, "Vzz_axis": "at 54° to its shortest bond (to N)", "isotope": "51V", "quadrupole_coupling_size_MHz": 3.45, "highest_NQR_line_MHz": 0.719}, "N1": {"Vzz_1e21_V_per_m2": 1.28, "asymmetry": 0.89, "isotope": "14N", "quadrupole_coupling_size_MHz": 0.635, "highest_NQR_line_MHz": 0.617}, "N2": {"Vzz_1e21_V_per_m2": -0.84, "asymmetry": 0.97, "isotope": "14N", "quadrupole_coupling_size_MHz": 0.417, "highest_NQR_line_MHz": 0.414}, "N3": {"Vzz_1e21_V_per_m2": -1.16, "asymmetry": 0.86, "isotope": "14N", "quadrupole_coupling_size_MHz": 0.572, "highest_NQR_line_MHz": 0.552}}}, "structure": {"cell": {"a": 7.256, "b": 5.765, "c": 5.523}, "sites": [["Mg", "4b", 0.2443, 0.1587, 0], ["Ac", "2a", 0, 0.3457, 0.4886], ["V", "2a", 0, 0.7002, 0.0052], ["N", "2a", 0, 0.3795, 0.9738], ["N", "2a", 0, 0.7519, 0.3292], ["N", "4b", 0.2005, 0.8279, 0.8682]], "relaxed_in": "r²SCAN", "starting_structure": "a calculated one from the Alexandria database"}, "ground_state": {"method": "r²SCAN", "program": "dft", "energy_above_hull_meV_per_atom": 0, "magnetic_order": "none"}, "notes_on_the_results": {"notes": ["By Löwdin's projections, V's d orbitals hold 3.47 electrons, and dxy + dx²−y² − (dxz + dyz)/2 − dz² is −0.07, with z along the axis of Vzz. These counts move charge from anions to cations, so they compare only between sites with like neighbours, and to about 0.03 electron. A positive imbalance makes Vzz more positive, but uneven p orbitals, which aren't counted, often outweigh it.", "Where the asymmetry is near 1, Vzz's sign and axis say little."]}, "run_times": {"this_property": ["r²SCAN single point with electric field gradients (16 atoms, 160 k-points): 56 s on 4 vCPUs (Intel Xeon).", "r²SCAN single point (16 atoms, 160 k-points): 71 s on 4 vCPUs (Intel Xeon).", "Together these used 8.5 vCPU-minutes."]}}